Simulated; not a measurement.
{"formula": "Hf2NiSi", "space_group": "P2_1/m", "property": "electric field gradients and quadrupole couplings", "method": {"name": "r²SCAN", "program": "our DFT code", "known_error": "In our tests on 74 crystals, 83 quadrupole couplings of various elements lay typically 10% from the measured ones, and within 25% four times in five, though small ones can be far off."}, "notes": ["The gradients are for atoms at rest. Vzz is the tensor's principal value of largest size. A coupling is the size of eQVzz/h, for the isotope's tabulated quadrupole moment Q (Stone, IAEA, INDC(NDS)-0833, 2021). A site's number counts its element's sites in the structure's order.", "Spin–orbit coupling is left out, which can move the gradients at and beside Hf. In our tests it moved some heavy elements' by next to nothing, and Bi's in Bi₂Se₃ by over half.", "The gradient at Ni is less sure than the known error says. In our repeats of gradients over 0.3 × 10²¹ V/m² that passed our other checks, our DFT code's and VASP's sizes differed by over a quarter at 17 of 48 sites of Ni and 12 of 44 of Ir, against 4% of all others."], "caution": "Some of these results are doubtful; see the notes after them.", "structure": {"cell": {"a": 5.275, "b": 3.63, "c": 7.472, "beta": 109.8}, "sites": [["Hf", "2e", 0.2051, 0.25, 0.4191], ["Hf", "2e", 0.726, 0.25, 0.9344], ["Ni", "2e", 0.1421, 0.25, 0.793], ["Si", "2e", 0.6388, 0.25, 0.2889]], "relaxed_in": "r²SCAN", "starting_structure": "a calculated one from the Alexandria database"}, "values": {"sites": {"Hf1": {"Vzz_1e21_V_per_m2": 1.84, "asymmetry": 0.35, "Vzz_axis": "at 46° to its shortest bond (to Ni)", "isotope": "177Hf", "quadrupole_coupling_size_MHz": 150, "highest_NQR_line_MHz": 31.7}, "Hf2": {"Vzz_1e21_V_per_m2": -9.49, "asymmetry": 0.23, "Vzz_axis": "towards a neighbouring Ni", "isotope": "177Hf", "quadrupole_coupling_size_MHz": 773, "highest_NQR_line_MHz": 165}, "Ni": {"Vzz_1e21_V_per_m2": -1.16, "asymmetry": 0.72, "isotope": "61Ni", "quadrupole_coupling_size_MHz": 4.56, "highest_NQR_line_MHz": 2.47}, "Si": {"Vzz_1e21_V_per_m2": -0.65, "asymmetry": 0.11}}}, "ground_state": {"method": "r²SCAN", "program": "our DFT code", "energy_above_hull_meV_per_atom": 52, "magnetic_order": "none"}, "notes_on_the_results": {"notes": ["At Ni and Si, a coarser mesh of k-points may change the gradient by up to a quarter, or by 0.04 × 10²¹ V/m² where it is small."]}, "run_times": {"this_property": ["Our DFT code, r²SCAN single point with electric field gradients, 2 runs (8 atoms): 25 s (1,386 k-points) and 59 s (3,024 k-points) on 16 vCPUs (AMD EPYC)."]}}